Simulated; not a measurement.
{"formula": "In2(CN2)3", "space_group": "R-3c", "property": "point defect", "of": {"defect": "Zn on In's site"}, "method": {"name": "HSE06 supercell at one k-point, with the atoms held where r²SCAN left them after a search in PBEsol, and corrected for its size", "program": "VASP 6.6.1, with our DFT code for the band gap and the permittivities, and pydefect 0.10.1 for the correction", "known_error": "Only two deep acceptors' levels were checked, which were 0.06 and 0.13 eV deeper than measured; it binds localised holes less deeply than our study in r²SCAN, by up to 2 eV in the widest gaps."}, "notes": ["Charges from +1 to −1 were calculated, in a supercell of 66 atoms whose images lie 10.3 Å apart. There, at one mean-value k-point, away from Γ, VASP relaxed seven defect structures with PBEsol, and then, with r²SCAN, the best at each charge that the defect held. A relaxation stops, often at its first step in the second functional, once it is predicted to gain under 4 meV more in the first or 8 meV in the second, and that gain is counted. One that runs out of steps may have up to 50 meV left. The size correction (after Kumagai and Oba) uses a static permittivity of 6.3 to 14.2 by axis.", "Each charge's spin was chosen at a k-point that splits degenerate levels, and in PBEsol unless another came close there, so a higher one may be the true one. Only the nearest neighbours are listed, so longer bonds may be left out.", "The remaining notes are on the crystal's structure and ground state.", "The gap in r²SCAN is typically 20 to 30% too narrow, by our tests."], "caution": "Some of these results are doubtful; see the notes after them.", "values": {"host_band_gap_eV": 3.37, "stable_charges": [0, -1], "further_charges_may_be_stable": true, "transition_levels": [{"charges": "0/-1", "above_valence_band_eV": null, "below_conduction_band_eV": null}]}, "structure": {"cell": {"a": 6.094, "c": 28.914}, "sites": [["In", "12c", 0, 0, 0.1638], ["C", "18e", 0.303, 0, 0.25], ["N", "36f", 0.0047, 0.3987, 0.9574]], "relaxed_in": "r²SCAN", "starting_structure": "a calculated one from the Alexandria database"}, "ground_state": {"method": "r²SCAN", "program": "our DFT code", "energy_above_hull_meV_per_atom": 0, "magnetic_order": "none"}, "notes_on_the_results": {"notes": ["VASP then ran HSE06 on four of the defect's structures and on the perfect cell, with the atoms held. Those are the states that were stable in r²SCAN or might become so, and the hybrid hasn't tested any other charge. The valence-band top is the perfect cell's highest level, moved by r²SCAN's step from its k-point to the true top, and the gap of 3.4 eV is HSE06's by our DFT code.", "A charge of +1 isn't counted, since its last carriers are probably the band's own, which only so small a cell holds near the defect.", "As the Fermi level rises through the gap, the defect's charge seems to go from +1 to 0, then −1. (+1/0) isn't settled: at a charge of 0, the study in r²SCAN, with self-interaction taken out, traps its hole, and the hybrid binds it less than that study does, and by under 0.6 eV if at all, on a structure from that study. The charge of +1 may not be stable at all, since the state at a charge of 0 may lie lower. (0/−1) isn't settled: at a charge of 0, the study in r²SCAN, with self-interaction taken out, traps its hole, and the hybrid binds it less than that study does, and by under 0.6 eV if at all, on a structure from that study.", "Counting from the valence-band top, the study from r²SCAN's energies, in the same gap, has (0/−1) at 0.91 eV. That study's energy at a charge of 0 isn't plain r²SCAN's, whose self-interaction tends to spread a carrier. The trapped hole's energy is taken from its orbital, as calculated in the same structure without that carrier.", "At a charge of −1, it has 6 N at 2.14 to 2.26 Å, where In had 6 N at 2.21 to 2.27 Å. At a charge of +1, with two unpaired electrons, it has 6 N at 2.11 to 2.22 Å, where In had 6 N at 2.21 to 2.27 Å.", "At a charge of +1 a carrier has a wide orbital, which in so small a cell gains up to 0.14 eV too much by exchange with itself, so it may be bound that much less. With self-interaction taken out, the study in r²SCAN traps a hole 0.91 eV from the valence-band top, at a charge of 0. Methods can differ by half an eV or more on such a carrier, even on one structure.", "These further numbers aren't settled. A state at a charge of 0 isn't counted, since a carrier is bound less than in r²SCAN with its self-interaction taken out. If it is counted, then by HSE06's own states, at +1, 0 and −1, (+1/0) lies 0.10 eV above the valence-band top, and (0/−1) lies 0.46 eV above the valence-band top. The energy of so spread a hole depends on the cell. At its one k-point, the perfect crystal's highest filled level lies 0.09 eV below the valence-band top, and the hole gains up to 0.14 eV by exchange with itself.", "No starting structure put a second hole into the first one's distortion, so a state with two may lie lower than any here, which would deepen its level or add one.", "HSE06 often makes so wide a gap too narrow, by a few tenths of an eV or, in the widest, by over 2 eV, so levels may lie further from one edge or both than is given, and one just inside the true gap may be missed."]}, "run_times": {"this_property": ["Our DFT code, r²SCAN single point (22 atoms, 32 k-points): 6 s on 4 vCPUs (Intel Xeon Platinum 8375C).", "Our DFT code, HSE06 single point with band energies (22 atoms, 32 k-points, bands at 1 k-point): 28 s on 16 vCPUs (AMD EPYC).", "Our DFT code, r²SCAN single point with band energies (22 atoms, 64 k-points, bands at 4 k-points): 2 s on one H100 GPU.", "Our DFT code, r²SCAN DFPT Γ-point phonons, permittivity and Born charges with their ground state (22 atoms, 49 k-points, further k-points of its own for the field's response): 2.1 min on 4 vCPUs (AMD EPYC).", "pydefect, finite-size charge corrections, 15 runs: 2 to 4 s each on 4 vCPUs, summing to 38 s.", "Its runs, timed or not, include those on the perfect crystal, and the semilocal search for the defect's structures."]}}